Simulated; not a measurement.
{"formula": "La5Ge2Se2", "space_group": "Cmce", "property": "relaxed structure and formation energy", "method": {"name": "r²SCAN+rVV10", "program": "dft"}, "notes": ["The hull is built from a list of measured and predicted phases of these elements, in the same method. Most of those were relaxed by a learned potential and then loosely by DFT, which in a few left the potential's cell as it was.", "The states at the Fermi level are averaged over about 0.1 eV.", "A label such as La1 counts that element's sites, in the structure's order.", "The formation energy is relative to double hcp La, diamond Ge and trigonal Se.", "Our list of phases has no other structure of this formula, so none was compared."], "structure": {"cell": {"a": 15.27, "b": 8.054, "c": 8.164}, "sites": [["La", "4a", 0, 0, 0], ["La", "16g", 0.1361, 0.1705, 0.3343], ["Ge", "8f", 0, 0.1279, 0.6279], ["Se", "8d", 0.1997, 0, 0]], "relaxed_in": "r²SCAN+rVV10", "before_relaxation": {"source": "a calculated one from the Alexandria database", "space_group": "Cmce", "cell": {"a": 15.376, "b": 8.082, "c": 8.179}, "sites": [["La", "4a", 0, 0, 0], ["La", "16g", 0.1366, 0.1709, 0.334], ["Ge", "8f", 0, 0.1269, 0.6271], ["Se", "8d", 0.199, 0, 0]]}}, "values": {"formation_energy_eV_per_atom": -1.438, "energy_above_hull_meV_per_atom": 102, "cohesive_energy_eV_per_atom": 5.29, "band_gap_eV": 0.0, "states_at_fermi_level_per_eV_per_atom": 0.6, "unenhanced_sommerfeld_coefficient_mJ_per_K2_per_mol_of_atoms": 1.42, "density_g_per_cm3": 6.6, "volume_Å3_per_atom": 27.89, "magnetic_order": "none", "dimensions_of_bonding": 3, "is_polar": false, "nearest_neighbours_Å": {"Ge–Ge": 2.93, "La–Se": 3.05, "La–Ge": 3.13}, "neighbours": {"La1": "2 Se at 3.05 Å, 4 Ge (2 at 3.17 and 2 at 3.21 Å) and 8 La (4 at 3.63 and 4 at 3.70 Å)", "La2": "3 Ge (1 at 3.13 and 2 at 3.19 Å), 3 Se (1 at 3.13, 1 at 3.16 and 1 at 3.21 Å) and 4 La at 3.63 to 3.86 Å", "Ge": "1 Ge at 2.93 Å and 8 La at 3.13 to 3.21 Å", "Se": "7 La at 3.05 to 3.21 Å"}, "lowest_mixture_of_other_formulas": [{"formula": "La4GeSe3", "space_group": "I4/mmm", "share_of_atoms": 0.593, "formation_energy_eV_per_atom": -2.027, "structure_is_from": "Alexandria"}, {"formula": "La4Ge3", "space_group": "I-43d", "share_of_atoms": 0.346, "formation_energy_eV_per_atom": -0.979, "structure_is_by_analogy": true}, {"formula": "La", "share_of_atoms": 0.062}], "energy_above_that_mixture_meV_per_atom": 102}, "notes_on_the_results": {"notes": ["DFT reaches this structure both by itself and after a learned potential has taken the relaxation's first steps. No distortion of lower symmetry was looked for, except any that an order of spins or orbitals brings, so the crystal may be unstable against one.", "Through its 2 Se, La1 shares corners with 12 La (La–Se–La 72 to 142°). Through its 3 Se, La2 shares edges with 2 La, and corners with 14 La (La–Se–La 72 to 145°). That count leaves out Ge.", "No lower state came from starting with parallel spins."], "on_the_method": {"known_error": "On compounds with a large volume per atom in our tests, it missed measured formation enthalpies by 0.06 eV per atom and volumes by 1.7% on average. Its competing phases and elements may have used any of our builds. Put on one zero, their energies agreed within 0.13 meV per atom in nine of ten, but about one magnetic run in fifty ended in another state."}}, "run_times": {"relaxation_and_ground_state": ["The learned potential PET-MAD, first guess at the structure, which DFT may not use (18 atoms): 14 s on 4 vCPUs (Intel Xeon).", "r²SCAN+rVV10 single point, 2 runs (18 atoms, spin-polarised): 59 s (16 k-points) and 73 s (3×3×3 k-mesh) on 4 vCPUs (Intel Xeon).", "r²SCAN+rVV10 single point, 4 runs (18 atoms): from 8 s (72 k-points, spin-polarised, light settings) to 29 s (200 k-points) on 16 vCPUs, summing to 75 s.", "r²SCAN+rVV10 relaxation, 2 runs (18 atoms): 18 s (36 k-points, 4 steps) and 35 s (90 k-points, 6 steps) on 16 vCPUs (Intel Xeon).", "r²SCAN+rVV10 single point with band energies (18 atoms, 90 k-points, bands at 100 k-points): 55 s on 16 vCPUs (Intel Xeon).", "Together these used 59 vCPU-minutes."]}}